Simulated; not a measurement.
{"formula": "ScSiTe3", "space_group": "P-31m", "property": "point defect", "of": {"defect": "Sc vacancy"}, "method": {"name": "HSE06 supercell at one k-point, with the atoms held where r²SCAN+rVV10 left them after a search in PBEsol, and corrected for its size", "program": "VASP 6.6.1, with our DFT code for the band gap and the permittivities, and pydefect 0.10.1 for the correction", "known_error": "This sort of defect wasn't checked systematically, but donors' levels deeper than 0.1 eV were 0.3 eV from measured ones on average, and anion vacancies' 0.5 eV."}, "notes": ["Charges from +3 to −3 were calculated, in a supercell of 50 atoms whose images lie 10.0 Å apart. There, at one mean-value k-point, away from Γ, VASP relaxed 22 defect structures with PBEsol, and then, with r²SCAN+rVV10, the best at each charge that the defect held. A relaxation stops, often at its first step in the second functional, once it is predicted to gain under 4 meV more in the first or 8 meV in the second, and that gain is counted. One that runs out of steps may have up to 50 meV left. The size correction (after Kumagai and Oba) uses a static permittivity of 7.0 to 15.7 by axis.", "The remaining notes are on the crystal's structure and ground state.", "Without spin–orbit coupling, a narrow gap in r²SCAN+rVV10 of a compound of Sb, Te, Hg or Tl can be too wide as well as too narrow.", "With spin–orbit coupling a gap in r²SCAN+rVV10 is usually too narrow, so it needn't be nearer the real one than the gap without."], "caution": "Some of these results are doubtful; see the notes after them.", "structure": {"cell": {"a": 7.023, "c": 7.161}, "sites": [["Sc", "2c", "1/3", "2/3", 0], ["Si", "2e", 0, 0, 0.1596], ["Te", "6k", 0.3433, 0, 0.2591]], "relaxed_in": "r²SCAN+rVV10", "starting_structure": "a guess, made by putting other elements into another crystal's structure, and relaxing or resizing it with learned potentials"}, "values": {"host_band_gap_eV": 1.24, "stable_charges": [1, 0, -1, -2, -3], "further_charges_may_be_stable": true, "transition_levels": [{"charges": "+1/0", "above_valence_band_eV": 0.57, "below_conduction_band_eV": 0.67}, {"charges": "0/-1", "above_valence_band_eV": 0.68, "below_conduction_band_eV": 0.56}, {"charges": "-1/-2", "above_valence_band_eV": 1.01, "below_conduction_band_eV": 0.23}, {"charges": "-2/-3", "above_valence_band_eV": 1.22, "below_conduction_band_eV": 0.02}]}, "ground_state": {"method": "r²SCAN+rVV10", "program": "our DFT code", "energy_above_hull_meV_per_atom": 0, "magnetic_order": "none"}, "notes_on_the_results": {"notes": ["VASP then ran HSE06 on six of the defect's structures and on the perfect cell, with the atoms held. Those are the states that were stable in r²SCAN or might become so, and the hybrid hasn't tested any other charge. The valence-band top is the perfect cell's highest level, moved by r²SCAN's step from its k-point to the true top, and the gap of 1.2 eV is HSE06's by our DFT code. These values leave out spin–orbit coupling, which narrows the ground state's gap by 0.24 eV.", "As the Fermi level rises through the gap, the defect's charge goes from +1 to 0, then −1, then −2, then −3. (+1/0) lies 0.57 eV above the valence-band top and 0.67 eV below the conduction-band bottom. (0/−1) lies 0.68 eV above the valence-band top and 0.56 eV below the conduction-band bottom. (−1/−2) lies 1.01 eV above the valence-band top and 0.23 eV below the conduction-band bottom. (−2/−3) lies 1.22 eV above the valence-band top and 0.02 eV below the conduction-band bottom.", "Counting from the valence-band top, the study from r²SCAN+rVV10's energies, in the same gap, has (+1/0) at 0.47 eV; (0/−1) at 0.59 eV; (−1/−2) at 0.86 eV; (−2/−3) at 1.21 eV.", "At a charge of +1, its 6 nearest Te (at first 2.96 Å away) move by up to 0.6 Å outwards and 0.8 Å inwards, and 4 atoms have between them formed 2 Te–Te bonds of 2.84 to 2.89 Å. At a charge of 0, with one unpaired electron and 76% of the atoms' spin on two Te, its 6 nearest Te (at first 2.96 Å away) move by up to 0.4 Å outwards and 0.8 Å inwards, and two Te have formed a bond of 2.85 Å. At a charge of −1, its 6 nearest Te (at first 2.96 Å away) move by up to 0.6 Å outwards and 0.1 Å inwards, and two Te have formed a bond of 2.96 Å. At a charge of −2, with one unpaired electron and 69% of the atoms' spin on two Te, its 6 nearest Te (at first 2.96 Å away) move by up to 0.2 Å outwards. At a charge of −3, its 6 nearest Te (at first 2.96 Å away) move about 0.05 Å outwards.", "That near the conduction-band bottom, and at so high a charge, (−1/−2) and (−2/−3) may not lie in the gap at all, given the error of the correction for the cell's size.", "The study in r²SCAN has these doubts, which the hybrid hasn't tested. Two or more of the vacancy's holes can bond the anions around it in many ways, and the search began from few of those. In our tests on cations' vacancies a wider one lowered some states by over 1 eV, and changed the stable charges of 25 of 38, mostly by adding a positive one low in the gap. So at the charges that hold that many holes the energy may be too high, and a stable charge or a level may be missing or wrong.", "In r²SCAN another spin lay about as low at a charge of −1. The hybrid wasn't run with that spin, so such a charge may be more stable than it seems here.", "The charges 0 and −2 are stable by 0.10 eV at most, which is within this method's error, so they may not all be stable."]}, "run_times": {"this_property": ["Our DFT code, r²SCAN single point, 2 runs (10 atoms): 10 s (150 k-points) and 14 s (4×4×4 k-mesh) on 4 vCPUs.", "Our DFT code, r²SCAN single point with band energies (10 atoms, 81 k-points, bands at 66 k-points): 8 s on 16 vCPUs (AMD EPYC).", "Our DFT code, r²SCAN single point with band energies, 4 runs (10 atoms): from 11 s (4×4×4 k-mesh, bands at 4 k-points) to 22 s (81 k-points, bands at 35 k-points) on 4 vCPUs, summing to 62 s.", "Our DFT code, HSE06 single point with band energies (10 atoms, 4×4×4 k-mesh, bands at 4 k-points): 1.7 min on 16 vCPUs (AMD EPYC).", "Our DFT code, r²SCAN DFPT Γ-point phonons, permittivity and Born charges with their ground state (10 atoms, 81 k-points, further k-points of its own for the field's response): 59 s on 16 vCPUs (AMD EPYC).", "pydefect, finite-size charge corrections, 30 runs: 2 to 3 s each on 4 vCPUs (AMD EPYC), summing to 68 s.", "Its runs, timed or not, include those on the perfect crystal, and the semilocal search for the defect's structures."]}}